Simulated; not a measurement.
{"film": "amorphous Ga–Zn oxide (Ga:Zn = 5:1)", "defect": "one added H", "method": "Plane-wave PAW DFT in VASP 6.6.1, with the potentials In_d, Ga_d_GW, Zn, O and H, at 450 eV, in a periodic amorphous cell of about 72 metal atoms, made self-consistent at the one k-point (¼, ¼, ¼). Each run begins with a rough one in PBEsol, which in a charged cell gives a BRMIX warning, as it starts from neutral atoms. Every run is a single point at a structure that r²SCAN relaxed in our DFT code, in a cell that a learned potential had quenched. A defect's structure is a minimum from a search about one site. It needn't be the lowest there, nor its charge the stable one. The cell has one defect for about 100 O, and a uniform background cancels any charge. Its O are matched to the perfect film's by the least movement, which also names any vacant site, and a distance from the defect is from the nearest of that site and its H. r²SCAN and LAK are meta-GGAs, and HSE06 is a screened hybrid. A shift is a core electron's binding energy, as XPS sees it, less its element's mean in the perfect cell. An initial-state shift has no hole, and is that of the depth of r²SCAN's 1s level, for the metals too. A shift with the hole comes from the cost in total energy of taking an electron from one atom's O 1s, In 3d, Ga 2p or Zn 2p shell and out of the cell, while the valence electrons relax, without spin, and the atoms and the other core electrons are held. That cost less the 1s level's depth is set against its mean over eight O, or two atoms of that metal, drawn at random from the perfect cell, and the difference is added to the initial-state shift. A defect's cell is aligned with the perfect one on the levels of the half of the atoms that lie furthest from the defect. The atoms described are any hydroxyl's O, the nearest metal to any H on metal and, where electrons are trapped, the nearby metal or pair of metals whose spheres gain most s electrons in r²SCAN. Beside an H, those must also match the metals that hold the electrons in our DFT code. If that leaves no O or no metal, the most changed one is added, which is that within 4 Å whose 1s level the defect moves most, up or down. In, Ga and Zn count as bonded to O within 2.65, 2.35 and 2.5 Å, and to H within 2.45, 2.2 and 2.25, and H to O within 1.3.", "film's_making": "The film is modelled by 8 cubic, periodic and stoichiometric cells of 174 atoms, with no surface and no hydrogen of their own. A learned potential cooled each from a melt, at 10 K/ps from 1,900 to 700 K, at no pressure. r²SCAN relaxed the cells to zero pressure, though a cube keeps a shear stress of about 1 GPa, and aged them: it put a vacancy (neutral, and +2) or a proton at each O, or a hydride beside each metal atom, relaxed, undid that and relaxed again, and kept any form that was over 0.04 eV lower with no O–O or metal–metal bond. A wider search can still find lower ones. A sputtered or ALD film isn't made so, and its structure may differ.", "known_errors": "An initial-state shift can have the wrong sign beside a defect: in our first 450 or so defects, r²SCAN's hole added 0.4 to 1.0 eV at a hydroxyl, and took 0.3 to 1.0 eV from a metal with trapped electrons, 0.2 ± 0.1 from a hydride's metal and 0.1 ± 0.2 from an O beside a vacancy. Beside a charged defect that was alone, with no free carriers, the shifts would be roughly 0.2 eV higher for each positive charge and lower for each negative one, which can be 100% of them, and that isn't added. The few drawn atoms leave the zero of the shifts with a hole unsure by about 0.04 eV, or 8% of a shift of 0.5 eV. In five defects' cells, a cutoff of 600 eV or four k-points moved r²SCAN's shifts by at most 0.01 eV, or 2% of their mean size. Between gases, such shifts were within about 5% of those of PySCF with all electrons, though each metal had only two or three gases. No larger cell was tried, and no second code has repeated a film.", "lab_check": "Against hydroxyls' measured O 1s shifts in eight crystalline hydroxides and oxyhydroxides, r²SCAN's were 14% (0.16 eV) off on average, mostly too small, which passes our bar of 25%. LAK's and HSE06's were 12% off. In amorphous InGaZnO₄, ZnGa₂O₄ and ZnAl₂O₄, seven separations of O 1s from a metal's line, less the same in that metal's own oxide, were 92% (0.23 eV) off in r²SCAN, which misses that bar, though the sources themselves scatter by 0.1 to 0.3 eV. The shifts of metal–metal bonds in GaSe and InSe had the right sign and were 33% too small, but are too few for a test. No shift at a vacancy or a hydride was checked.", "series": "XPS shifts: added H atoms in amorphous Ga–Zn oxide (Ga:Zn = 5:1)", "cell": {"name": "cell 8, site 161", "atoms_with_no_defect": "Ga60 Zn12 O102", "side_Å": 12.8, "film's_density_g/cm³": 5.2}, "charge": "+1", "hydrogen_is": "a hydroxyl", "atoms_within_4_Å_of_the_defect_or_described_below,_by_their_numbers_in_this_cell,_xyz_in_Å": "H 174: 0.00 0.00 0.00; O 148: -0.67 0.12 0.78; O 152: 0.86 -0.13 -1.18; Ga 9: -1.59 1.69 0.22; Zn 71: 0.31 -0.95 2.11; Ga 57: -0.05 -0.90 -2.57; Ga 13: 2.48 0.61 -1.48; O 170: -1.67 1.99 -1.57; O 161: 2.28 -0.55 1.97; O 157: -1.21 -2.27 -1.91; O 101: -0.63 3.11 0.83; O 108: 0.51 -2.91 1.60; O 172: 2.54 2.39 -0.76; Ga 30: -2.87 -1.89 -1.22; O 124: -3.20 1.52 1.07; O 163: -1.03 0.29 -3.67; Zn 65: -3.40 -0.29 1.74; O 99: 2.06 2.29 2.29; Ga 58: 0.35 3.11 2.39; O 80: -3.60 -1.65 0.44", "atoms": [{"line": "O 1s of atom 148", "is": "a hydroxyl's O", "neighbours_(and_how_many_O_each_metal_has)": "Ga at 1.90 Å (4 O), Zn at 1.97 Å (4 O); H at 1.032 Å", "from_the_defect_Å": 1.03, "in_the_perfect_film": "Ga at 1.88 Å (4 O), Ga at 1.98 Å (4 O), Zn at 2.00 Å (4 O)", "moved_from_there_Å": 0.84, "initial-state_shift_in_r²SCAN_eV": 0.25, "of_which_the_change_from_the_perfect_film_eV": 0.2, "shift_with_the_hole_eV": {"r²SCAN": 0.62, "LAK": 0.71, "HSE06": 0.62}}, {"line": "Zn 2p of atom 65", "is": "the most changed metal within 4 Å", "neighbours": "O at 1.89, 1.95, 2.03 and 2.08 Å; nearest metal Ga at 2.99 Å", "from_the_defect_Å": 3.84, "in_the_perfect_film": "O at 1.88, 1.98, 2.04 and 2.19 Å; nearest metal Ga at 2.94 Å", "moved_from_there_Å": 0.36, "initial-state_shift_in_r²SCAN_eV": -0.1, "of_which_the_change_from_the_perfect_film_eV": -0.54, "shift_with_the_hole_eV": {"r²SCAN": -0.05, "LAK": -0.05, "HSE06": -0.05}}], "other_atoms_within_4_Å": {"columns": "the atom (and its neighbours), its distance from the defect in Å, its initial-state shift in r²SCAN, and the change in that from the perfect film, in eV", "rows": ["O 152 (Ga2, was Ga2Zn) 1.47 -0.41 -0.51", "Ga 9 (4 O) 2.33 -0.23 -0.13", "Zn 71 (4 O) 2.34 0.24 -0.02", "Ga 57 (4 O) 2.73 0.02 -0.21", "Ga 13 (4 O) 2.95 0.12 -0.13", "O 170 (Ga3) 3.04 -0.38 0.05", "O 161 (Ga2Zn) 3.06 -0.13 -0.18", "O 157 (Ga3) 3.21 0.86 0.20", "O 101 (Ga3) 3.28 0.15 -0.23", "O 108 (Ga2Zn) 3.36 0.23 0.37", "O 172 (Ga3) 3.57 0.49 -0.09", "Ga 30 (4 O) 3.65 0.24 -0.01", "O 124 (Ga2Zn) 3.71 -0.11 -0.24", "O 163 (Ga2Zn2) 3.82 0.31 -0.14", "O 99 (Ga3) 3.84 0.38 -0.06", "Ga 58 (5 O) 3.94 0.16 -0.17", "O 80 (Ga2Zn) 3.98 -0.23 0.01"]}, "initial-state_shifts_in_r²SCAN_of_the_cell's_101_O_other_than_a_hydroxyl's": {"mean_change_from_the_perfect_film_of_the_11_within_4_Å_eV": -0.07, "greatest_eV": {"here": 0.86, "at_the_same_sites_in_the_perfect_film": 0.9}, "number_over_+0.8_eV": {"here": 1, "at_the_same_sites_in_the_perfect_film": 2}}, "rough_addition_to_the_shifts_beside_the_defect_if_it_were_alone,_with_no_background_or_free_carriers,_as_a_point_charge_in_the_film's_calculated_static_permittivity_eV": 0.24, "mean_seconds_for_one_hole_on_16_vCPUs,_with_the_last_two_starting_from_r²SCAN's_orbitals": {"the start in PBEsol": 312, "r²SCAN": 346, "LAK": 377, "HSE06": 3612}, "run_times": ["r²SCAN ground state, with core levels and field gradients, in VASP, 2 runs (174 to 175 atoms): 378 to 838 s each on 16 vCPUs (Intel Xeon).", "single points with a core hole in r²SCAN, then LAK, then HSE06, in VASP, 2 runs (175 atoms): 3,957 to 5,336 s each on 16 vCPUs (AMD EPYC).", "LAK ground state, with core levels and field gradients, in VASP (175 atoms): 797 s on 16 vCPUs (Intel Xeon).", "HSE06 ground state, with core levels and field gradients, in VASP (175 atoms): 2,278 s on 16 vCPUs (Intel Xeon)."]}